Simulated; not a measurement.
{"formula": "AgGaAl4S8", "space_group": "P-42m", "property": "phonon spectrum", "method": {"name": "harmonic phonons by finite displacements in r²SCAN", "program": "The DFT code for the forces and phonopy 4.13 for the interpolation, with our own scripts for the force constants and sums", "known_error": "In our tests of r²SCAN on insulators without moments, the highest optical frequency at Γ, without any longitudinal shift, was typically 1.3% from the measured one (91 crystals) and the entropy at 298 K 1.2% (62), with nine in ten within about 6 and 4%, but one soft polar mode was 30% too low."}, "notes": ["The force constants are from frozen waves at 6 distinct wavevectors, on a superlattice that is at least 10 Å across.", "The LO–TO splitting is from Born charges and ε∞ found by perturbation theory with r²SCAN.", "The sums over the modes are given whether or not the crystal survives to each temperature, and leave out anharmonicity and thermal expansion.", "An instability between the calculated wavevectors could be missed, as could a weak one to a uniform strain.", "The Debye temperature is that of a Debye spectrum with the same mean frequency, and can lie far from the usual one, which rests on the sound waves.", "The dispersion's lines are in the reciprocal axes of the conventional cell, and run from Γ up to the wave that doubles the primitive cell. A point with * is interpolated, which is least sure for the lowest branches, and can make a real mode imaginary. At ζ = 0 the longitudinal modes have their shift for that direction.", "The remaining notes are on the crystal's structure and ground state.", "r²SCAN puts Cu's and Ag's filled d levels too high, so such a compound's gap is typically 0.6 to 1.1 eV too narrow, and can close."], "values": {"has_imaginary_modes": false, "highest_frequency_cm-1": 517, "optical_frequencies_at_gamma_cm-1": [49, 49, 86, 95, 95, 124, 128, 128, 143, 143, 159, 167, 174, 188, 188, 209, 216, 228, 228, 286, 288, 331, 346, 346, 346, 352, 356, 356, 364, 381, 381, 434, 438, 462, 462, 469, 469, 475, 516], "frequencies_at_zone_boundary_cm-1": {"Z": [26, 26, 48, 48, 54, 67, 90, 90, 124, 130, 130, 143, 143, 162, 171, 176, 188, 188, 207, 220, 228, 228, 287, 288, 331, 345, 346, 346, 352, 356, 356, 370, 382, 382, 436, 436, 462, 462, 469, 469, 516, 516], "M": [42, 42, 71, 77, 79, 79, 87, 107, 110, 119, 122, 122, 143, 143, 169, 181, 181, 182, 182, 195, 274, 277, 299, 299, 327, 334, 334, 353, 355, 361, 361, 362, 371, 403, 439, 439, 464, 466, 473, 473, 473, 486], "A": [43, 43, 72, 81, 81, 82, 82, 107, 111, 118, 123, 123, 144, 144, 169, 174, 180, 180, 181, 200, 270, 280, 301, 301, 327, 333, 333, 353, 355, 361, 361, 362, 371, 403, 440, 440, 464, 466, 472, 472, 473, 486], "R": [47, 49, 63, 79, 92, 95, 125, 129, 136, 146, 157, 159, 160, 162, 173, 176, 178, 181, 222, 226, 232, 234, 281, 289, 290, 296, 338, 345, 357, 362, 370, 375, 398, 404, 426, 431, 433, 447, 487, 488, 495, 502], "X": [48, 48, 64, 78, 92, 97, 123, 126, 135, 147, 155, 156, 157, 163, 176, 177, 179, 183, 225, 229, 229, 231, 281, 290, 292, 295, 336, 345, 357, 362, 370, 374, 397, 406, 427, 427, 436, 447, 484, 485, 498, 506]}, "dispersion_cm-1": {"(ζ, 0, 0)": {"ζ = 0": [0, 0, 0, 50, 50, 86, 95, 95, 124, 128, 128, 143, 146, 159, 167, 174, 188, 190, 209, 216, 228, 232, 286, 288, 331, 346, 346, 349, 352, 356, 364, 376, 381, 389, 434, 438, 462, 464, 469, 475, 514, 516], "ζ = 1/4*": [38, 46, 50, 73, 76, 80, 117, 121, 128, 139, 139, 143, 151, 156, 166, 169, 186, 190, 213, 218, 233, 233, 283, 287, 316, 318, 341, 347, 354, 357, 370, 376, 391, 400, 424, 426, 457, 474, 480, 481, 487, 513], "ζ = 1/2": [48, 48, 64, 78, 92, 97, 123, 126, 135, 147, 155, 156, 157, 163, 176, 177, 179, 183, 225, 229, 229, 231, 281, 290, 292, 295, 336, 345, 357, 362, 370, 374, 397, 406, 427, 427, 436, 447, 484, 485, 498, 506]}, "(ζ, ζ, 0)": {"ζ = 0": [0, 0, 0, 50, 50, 86, 95, 95, 124, 128, 128, 143, 146, 159, 167, 174, 188, 190, 209, 216, 228, 232, 286, 288, 331, 346, 346, 349, 352, 356, 364, 376, 381, 389, 434, 438, 462, 464, 469, 475, 514, 516], "ζ = 1/4*": [40, 47, 67, 67, 81, 90, 101, 115, 130, 132, 140, 149, 159, 162, 166, 175, 175, 189, 199, 206, 246, 254, 284, 292, 300, 328, 334, 352, 353, 360, 362, 383, 385, 404, 417, 452, 452, 468, 470, 473, 480, 513], "ζ = 1/2": [42, 42, 71, 77, 79, 79, 87, 107, 110, 119, 122, 122, 143, 143, 169, 181, 181, 182, 182, 195, 274, 277, 299, 299, 327, 334, 334, 353, 355, 361, 361, 362, 371, 403, 439, 439, 464, 466, 473, 473, 473, 486]}, "(0, 0, ζ)": {"ζ = 0": [0, 0, 0, 49, 49, 88, 95, 95, 124, 128, 128, 143, 143, 159, 174, 176, 188, 188, 209, 216, 228, 228, 286, 288, 331, 346, 346, 346, 352, 356, 356, 369, 381, 381, 434, 438, 462, 462, 469, 469, 515, 516], "ζ = 1/4*": [18, 18, 31, 49, 49, 81, 93, 93, 124, 129, 129, 143, 143, 160, 172, 176, 188, 188, 208, 218, 228, 228, 287, 288, 331, 346, 346, 346, 352, 356, 356, 369, 381, 381, 434, 438, 462, 462, 469, 469, 515, 516], "ζ = 1/2": [26, 26, 48, 48, 54, 67, 90, 90, 124, 130, 130, 143, 143, 162, 171, 176, 188, 188, 207, 220, 228, 228, 287, 288, 331, 345, 346, 346, 352, 356, 356, 370, 382, 382, 436, 436, 462, 462, 469, 469, 516, 516]}}, "density_of_states": {"bin_width_cm-1": 40, "percent_of_modes": [1, 10, 8, 14, 12, 5, 3, 8, 10, 9, 6, 9, 6]}, "mean_frequency_cm-1": 261, "mean_frequency_by_element_cm-1": {"Ag": 72, "Ga": 183, "Al": 324, "S": 262}, "debye_temperature_of_the_mean_frequency_K": 500, "widest_gap_cm-1": 10, "branch_groups": [{"branches": 34, "range_cm-1": [0, 406], "kinetic_energy_percent": {"S": 61, "Al": 21}}, {"branches": 8, "range_cm-1": [416, 517], "kinetic_energy_percent": {"Al": 60, "S": 40}}], "zero_point_energy_meV_per_atom": 48.5, "vibrational_free_energy_meV_per_atom": {"50 K": 48, "100 K": 45, "200 K": 32, "298 K": 9, "600 K": -100, "1000 K": -302}, "vibrational_entropy_J_per_K_mol_atoms": {"50 K": 2.7, "100 K": 7.9, "200 K": 18.1, "298 K": 26.0, "600 K": 42.0, "1000 K": 54.5}, "isochoric_heat_capacity_J_per_K_mol_atoms": {"50 K": 4.8, "100 K": 10.8, "200 K": 18.3, "298 K": 21.4, "600 K": 23.9, "1000 K": 24.6}, "isochoric_specific_heat_at_298_K_J_per_g_K": 0.552, "mean_on_site_force_constant_N_per_m": {"Ag": 51, "Ga": 188, "Al": 201, "S": 158}, "rms_displacement_along_one_axis_at_298_K_Å": {"Ag": 0.157, "Ga": 0.096, "Al": 0.096, "S": 0.1}, "rms_displacement_along_one_axis_at_0_K_Å": {"Ag": 0.053, "Ga": 0.044, "Al": 0.053, "S": 0.052}, "rms_displacement_by_axis_at_298_K_Å": {"Ag": {"c": 0.118, "perpendicular to c": 0.173}, "Ga": {"c": 0.092, "perpendicular to c": 0.097}, "Al": {"c": 0.103, "perpendicular to c": 0.093}, "S": {"c": 0.1, "perpendicular to c": 0.101}}}, "structure": {"cell": {"a": 5.198, "c": 11.251}, "sites": [["Ag", "1a", 0, 0, 0], ["Ga", "1b", 0.5, 0.5, 0.5], ["Al", "4m", 0, 0.5, 0.2605], ["S", "4n", 0.2408, 0.2408, 0.3871], ["S", "4n", 0.2595, 0.2595, 0.8501]], "relaxed_in": "r²SCAN", "starting_structure": "a calculated one, made by putting other elements into a structure from the Materials Project or the Crystallography Open Database and relaxing it with the learned potential PET-OMat"}, "ground_state": {"method": "r²SCAN", "program": "dft", "energy_above_hull_meV_per_atom": 16, "magnetic_order": "none"}, "notes_on_the_results": {"notes": ["The optical frequencies at Γ are without the shift of the longitudinal modes, which takes none above the highest.", "The zone's boundary is listed only where a wave doubles the cell. The softest mode there has 40% of its kinetic energy on S, 31% on Ag, 17% on Al and 12% on Ga, and moves the atoms mostly perpendicular to c. Ag moves furthest."]}, "run_times": {"this_property": ["r²SCAN single point (14 atoms, 128 k-points): 19 s on 4 vCPUs (AMD EPYC).", "r²SCAN single point, 57 runs: from 10 s (14 atoms, 128 k-points) to 35 s (28 atoms, 64 k-points) on 16 vCPUs, summing to 20 min.", "r²SCAN DFPT permittivity and Born charges with their ground state (14 atoms, 64 k-points, further k-points of its own for the field's response): 49 s on 4 vCPUs (Intel Xeon 6975P-C).", "phonopy, phonon spectrum and thermal properties from given force constants (14 atoms): 3 s on 4 vCPUs (Intel Xeon).", "phonopy, phonon density of states from given force constants (14 atoms): 1 s on 4 vCPUs (Intel Xeon).", "phonopy, phonon dispersion from given force constants (14 atoms): 1 s on 4 vCPUs (Intel Xeon).", "Together these used 5.5 vCPU-hours."]}}